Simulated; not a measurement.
{"formula": "MgFeSi2O6", "space_group": "C2/c", "property": "phonon spectrum", "method": {"name": "harmonic phonons by finite displacements in r²SCAN+U", "program": "Our DFT code for the forces and phonopy 4.13 for the dynamical matrices, with our own scripts for the force constants, their interpolation and the sums", "known_error": "In our tests of r²SCAN, 11 of 136 crystals with a measured structure had an imaginary mode, and in 7 crystals whose lowest mode was at 20i to 73i cm⁻¹, VASP's lay within 9 cm⁻¹ of it. Those tests had phonopy's usual interpolation, and not this one, which hasn't been tested against measurement. It's least sure for the softest sound waves, which it can make too stiff or too soft, above all in layers, chains or molecules."}, "notes": ["The force constants are from frozen waves at 6 distinct wavevectors, on a superlattice that is at least 10 Å across.", "The LO–TO splitting is from Born charges and ε∞ found by perturbation theory in our DFT code with PBEsol+U, on the crystal as relaxed in PBEsol+U, with a U of 3.5 eV on Fe, so the longitudinal modes and the highest frequency are less sure than the rest.", "The optical frequencies at Γ are without the shift of the longitudinal modes.", "The zone's boundary is listed only where a wave doubles the cell.", "A negative frequency is an imaginary one.", "Wavevectors q are in the reciprocal axes of the conventional cell.", "The remaining notes are on the crystal's structure and ground state.", "In our tests on oxides, the gap in r²SCAN with a U missed measured ones by 0.5 eV on average, and was about as often too wide as too narrow.", "r²SCAN+U can choose the wrong magnetic order, or give one to a crystal that really has none."], "caution": "Some of these results are doubtful; see the notes after them.", "structure": {"cell": {"a": 10.073, "b": 8.881, "c": 5.358, "beta": 112.02}, "sites": [["Mg", "4e", 0, 0.2614, 0.25], ["Fe", "4e", 0, 0.9031, 0.25], ["Si", "8f", 0.2063, 0.4117, 0.6959], ["O", "8f", 0.1184, 0.2582, 0.6494], ["O", "8f", 0.121, 0.096, 0.1765], ["O", "8f", 0.1523, 0.5288, 0.8779]], "relaxed_in": "r²SCAN+U (U = 2.5 eV on Fe)", "starting_structure": "a calculated one from the Materials Project"}, "values": {"has_imaginary_modes": true, "most_imaginary_frequency_cm-1": -67, "most_imaginary_at": "q = (1, 0, 0)", "highest_frequency_cm-1": 1147, "optical_frequencies_at_gamma_cm-1": [110, 123, 135, 145, 169, 179, 180, 187, 189, 201, 233, 249, 253, 253, 264, 275, 289, 290, 307, 314, 318, 319, 333, 343, 353, 377, 383, 400, 408, 418, 445, 462, 462, 481, 483, 491, 496, 520, 521, 549, 556, 616, 657, 726, 745, 872, 891, 933, 935, 945, 996, 1000, 1005, 1026, 1027, 1028, 1058], "highest_longitudinal_frequency_at_gamma_cm-1": 1130, "frequencies_at_zone_boundary_cm-1": {"q = (1, 0, 0)": [-67, 69, 99, 115, 131, 133, 146, 166, 172, 174, 178, 182, 190, 233, 235, 236, 259, 270, 271, 277, 289, 290, 308, 323, 332, 349, 361, 363, 387, 391, 408, 432, 439, 444, 461, 464, 488, 496, 498, 500, 518, 525, 536, 544, 629, 653, 712, 758, 900, 918, 930, 937, 944, 976, 999, 1002, 1009, 1021, 1040, 1147], "q = (1/2, 1/2, 0)": [79, 88, 95, 111, 122, 130, 137, 161, 164, 177, 193, 199, 206, 208, 228, 232, 249, 259, 282, 288, 289, 304, 315, 323, 339, 340, 342, 358, 385, 385, 416, 417, 438, 441, 456, 472, 474, 493, 501, 502, 519, 531, 543, 554, 624, 655, 720, 752, 889, 896, 935, 936, 966, 981, 995, 1005, 1023, 1028, 1052, 1132], "q = (1/2, 1/2, 1/2)": [90, 108, 120, 147, 150, 155, 162, 175, 183, 187, 193, 197, 211, 241, 243, 257, 257, 271, 284, 286, 296, 296, 314, 316, 330, 338, 343, 349, 368, 394, 402, 410, 424, 431, 442, 447, 467, 486, 512, 512, 540, 549, 554, 560, 656, 667, 693, 698, 897, 908, 921, 930, 974, 1000, 1013, 1018, 1034, 1038, 1051, 1077], "q = (1, 0, 1/2)": [98, 98, 122, 122, 160, 160, 177, 177, 189, 189, 190, 190, 209, 209, 230, 230, 269, 269, 293, 293, 298, 298, 316, 316, 330, 330, 348, 348, 389, 389, 414, 414, 431, 431, 454, 454, 457, 457, 511, 511, 551, 551, 555, 555, 649, 649, 699, 699, 907, 907, 926, 926, 975, 975, 1016, 1016, 1031, 1031, 1074, 1074], "q = (0, 0, 1/2)": [103, 103, 123, 123, 145, 145, 171, 171, 191, 191, 215, 215, 235, 235, 241, 241, 256, 256, 292, 292, 297, 297, 307, 307, 327, 327, 351, 351, 362, 362, 412, 412, 433, 433, 442, 442, 474, 474, 521, 521, 533, 533, 570, 570, 666, 666, 694, 694, 899, 899, 929, 929, 984, 984, 1020, 1020, 1044, 1044, 1054, 1054]}, "dispersion_cm-1": {"(ζ, 0, 0)": {"ζ = 0": [0, 0, 0, 110, 123, 135, 145, 169, 180, 185, 187, 189, 201, 240, 249, 253, 254, 264, 275, 289, 307, 309, 314, 318, 333, 334, 343, 353, 383, 400, 408, 412, 420, 445, 462, 462, 481, 484, 491, 496, 521, 527, 549, 556, 629, 657, 726, 745, 872, 891, 935, 935, 980, 996, 1000, 1005, 1027, 1028, 1058, 1114], "ζ = 1/2*": [54, 62, 111, 126, 133, 134, 134, 143, 164, 171, 184, 191, 209, 221, 240, 244, 255, 255, 271, 273, 293, 301, 315, 322, 339, 347, 352, 368, 379, 400, 401, 423, 439, 443, 456, 467, 481, 486, 487, 508, 511, 525, 549, 551, 630, 655, 717, 753, 889, 897, 933, 936, 966, 992, 992, 1007, 1015, 1024, 1051, 1133], "ζ = 1": [-67, 69, 99, 115, 131, 133, 146, 166, 172, 174, 178, 182, 190, 233, 235, 236, 259, 270, 271, 277, 289, 290, 308, 323, 332, 349, 361, 363, 387, 391, 408, 432, 439, 444, 461, 464, 488, 496, 498, 500, 518, 525, 536, 544, 629, 653, 712, 758, 900, 918, 930, 937, 944, 976, 999, 1002, 1009, 1021, 1040, 1147]}, "(0, ζ, 0)": {"ζ = 0": [0, 0, 0, 110, 123, 135, 145, 169, 179, 180, 189, 201, 201, 233, 249, 253, 253, 264, 289, 289, 307, 309, 314, 318, 319, 336, 343, 353, 377, 383, 400, 418, 420, 445, 462, 465, 483, 491, 496, 518, 520, 539, 549, 556, 616, 657, 726, 745, 872, 914, 933, 935, 945, 996, 1005, 1019, 1026, 1027, 1028, 1130], "ζ = 1/2*": [31, 78, 94, 111, 118, 120, 143, 162, 168, 169, 193, 194, 212, 223, 225, 233, 262, 277, 280, 288, 296, 297, 315, 318, 336, 337, 346, 354, 381, 387, 407, 419, 430, 447, 457, 472, 479, 487, 506, 517, 523, 535, 538, 542, 623, 656, 719, 752, 882, 915, 933, 937, 944, 992, 998, 1010, 1024, 1026, 1030, 1138], "ζ = 11/12*": [-67, 73, 100, 115, 131, 134, 142, 166, 170, 176, 179, 183, 191, 233, 233, 236, 259, 270, 272, 277, 289, 290, 309, 323, 332, 348, 361, 362, 387, 391, 408, 430, 441, 444, 461, 463, 487, 494, 500, 501, 517, 525, 536, 544, 629, 653, 712, 757, 899, 918, 930, 937, 944, 976, 1000, 1002, 1009, 1022, 1039, 1146], "ζ = 1": [-67, 69, 99, 115, 131, 133, 146, 166, 172, 174, 178, 182, 190, 233, 235, 236, 259, 270, 271, 277, 289, 290, 308, 323, 332, 349, 361, 363, 387, 391, 408, 432, 439, 444, 461, 464, 488, 496, 498, 500, 518, 525, 536, 544, 629, 653, 712, 758, 900, 918, 930, 937, 944, 976, 999, 1002, 1009, 1021, 1040, 1147]}, "(0, 0, ζ)": {"ζ = 0": [0, 0, 0, 110, 123, 135, 145, 169, 180, 180, 187, 189, 201, 236, 249, 253, 254, 264, 275, 289, 293, 307, 314, 318, 319, 333, 343, 353, 377, 383, 400, 408, 425, 445, 462, 462, 481, 491, 496, 517, 521, 549, 556, 569, 646, 657, 726, 745, 872, 891, 935, 944, 994, 996, 1000, 1005, 1027, 1028, 1058, 1073], "ζ = 1/4*": [65, 72, 117, 128, 135, 147, 167, 173, 184, 199, 202, 204, 210, 218, 220, 236, 253, 257, 269, 284, 296, 304, 314, 326, 332, 337, 338, 356, 379, 384, 404, 408, 430, 434, 455, 458, 459, 492, 512, 526, 532, 538, 541, 578, 639, 667, 707, 732, 883, 903, 919, 957, 972, 994, 1011, 1013, 1035, 1036, 1054, 1068], "ζ = 1/2": [103, 103, 123, 123, 145, 145, 171, 171, 191, 191, 215, 215, 235, 235, 241, 241, 256, 256, 292, 292, 297, 297, 307, 307, 327, 327, 351, 351, 362, 362, 412, 412, 433, 433, 442, 442, 474, 474, 521, 521, 533, 533, 570, 570, 666, 666, 694, 694, 899, 899, 929, 929, 984, 984, 1020, 1020, 1044, 1044, 1054, 1054]}}, "density_of_states": {"bin_width_cm-1": 100, "percent_of_modes": [3, 16, 16, 15, 13, 10, 4, 3, 2, 9, 9, 1], "percent_imaginary": 0.1}, "mean_frequency_cm-1": null, "zero_point_energy_meV_per_atom": null, "vibrational_entropy_J_per_K_mol_atoms": null, "isochoric_heat_capacity_J_per_K_mol_atoms": null}, "ground_state": {"method": "r²SCAN+U", "program": "our DFT code", "energy_above_hull_meV_per_atom": 32, "magnetic_order": "antiferromagnetic"}, "notes_on_the_results": {"notes": ["For the interpolation, each force constant, apart from the dipoles' part, which is summed by Ewald's method, is shared among its pair's periodic images, with weights that fall as the seventh power of their distance, and the shares are then adjusted to meet Born and Huang's conditions of rotational invariance and zero stress. That leaves the modes at the superlattice's own wavevectors as they were calculated.", "There are imaginary modes at 1 of the 6 wavevectors that were calculated. The lowest calculated mode is 67i cm⁻¹ at the zone-boundary point q = (1, 0, 0). It has 81% of its kinetic energy on O. O moves furthest. So the crystal would distort at 0 K, unless zero-point motion prevents it. Heat can make such a structure stable, which harmonic phonons can't show.", "The sums over the modes don't count as values, since they need every mode to be real. With every imaginary mode taken as a real one of the same size, the sums over the zone give a mean frequency of 474 cm⁻¹, a zero-point energy of 88.2 meV per atom, and at 298 K an entropy of 15.2 and a heat capacity of 16.6 J/(K·mol of atoms). The lowest gap in the spectrum runs from 585 to 612 cm⁻¹.", "The forces are those of its calculated antiferromagnetic order at 0 K.", "The dispersion's lines are in the reciprocal axes of the conventional cell, and run from Γ up to the wave that doubles the primitive cell. A point with * is interpolated, which is least sure for the lowest branches, and can make a real mode imaginary, or an imaginary one real. At ζ = 0 the longitudinal modes have their shift for that direction. A mode with * that lies below the lowest calculated one may be the interpolation's own error.", "The remaining notes are on the crystal's structure and ground state.", "The crystal's relaxation moved far from the starting structure.", "The crystal lies 32 meV per atom above another structure of this formula, one from the Materials Project in space group Pbca."]}, "run_times": {"this_property": ["Our DFT code, r²SCAN+U single point, 139 runs (spin-polarised): from 33 s (40 atoms, 48 k-points) to 5.4 min (80 atoms, 24 k-points) on 16 vCPUs, summing to 5.1 h.", "Our DFT code, PBEsol+U single point, 3 runs (40 atoms, spin-polarised): from 17 s (24 k-points) to 51 s (96 k-points) on 4 vCPUs, summing to 1.9 min.", "Our DFT code, PBEsol+U search for the lowest filling of the orbitals (40 atoms, 6 k-points, spin-polarised, light settings): 77 s on 4 vCPUs (Intel Xeon).", "Our DFT code, PBEsol+U relaxation (40 atoms, 24 k-points, spin-polarised, 6 steps): 38 s on 4 vCPUs (Intel Xeon 6975P-C).", "Our DFT code, PBEsol+U single point with band energies (40 atoms, 96 k-points, bands at 46 k-points, spin-polarised): 34 s on 16 vCPUs (AMD EPYC).", "Our DFT code, PBEsol+U single point with band energies (40 atoms, 96 k-points, bands at 10 k-points, spin-polarised): 90 s on 4 vCPUs (Intel Xeon).", "Our DFT code, PBEsol+U DFPT permittivity and Born charges with their ground state (40 atoms, 45 k-points, 96-point k-mesh for the field's response in a reduced basis, spin-polarised): 7.8 min on 16 vCPUs (AMD EPYC).", "phonopy, phonon spectrum and thermal properties from given force constants (20 atoms): 17 s on 4 vCPUs (Intel Xeon).", "phonopy, phonon spectrum and thermal properties from given force constants (20 atoms): 35 s on 1 vCPU (Intel Xeon).", "phonopy, phonon density of states from given force constants (20 atoms): 11 s on 1 vCPU (Intel Xeon).", "phonopy, phonon dispersion from given force constants (20 atoms): 1 s on 1 vCPU (Intel Xeon).", "Together these used 84 vCPU-hours."]}}